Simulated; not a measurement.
{"formula": "Cs6K3AlSb4", "space_group": "P6_3/mmc", "property": "dielectric response", "method": {"name": "r²SCAN perturbation theory for the field, and r²SCAN+rVV10 finite displacements for the vibrations, at 0 K", "program": "dft", "known_error": "In our tests against measurements, in r²SCAN, electronic permittivities of main-group and closed-shell compounds were typically 4% too high (65 crystals), and static ones under 20 were 4% off (85, mostly measured at room temperature)."}, "notes": ["In our tests on crystals that have gaps under 1.5 eV and no Pb or Bi, the electronic permittivity was up to 40% off.", "The indices and the reflectance, at normal incidence, hold well below the gap and above the vibrations, and the polarisability is by Clausius and Mossotti's relation. A single permittivity is a mean over directions, and the single index and the reflectance follow from the mean electronic permittivity. The principal indices are listed lowest first, and the birefringence is their spread.", "Tensors have x along a and y in the plane of a and b, and a Born tensor is that of the atom at its site's listed position, with a row for each direction of the field. An element's sites are numbered in the structure's order.", "The listed frequencies are harmonic, at Γ and transverse, with each degenerate set given once. Stability away from Γ wasn't calculated.", "The values leave out spin–orbit coupling.", "The remaining notes are on the crystal's structure and ground state.", "Without spin–orbit coupling, a narrow gap in r²SCAN+rVV10 of a compound of Sb, Te, Hg or Tl can be too wide as well as too narrow."], "caution": "Some of these results are doubtful; see the notes after them.", "values": {"static_permittivity": 10.6, "electronic_permittivity": 6.02, "ionic_permittivity": 4.57, "refractive_index": 2.45, "principal_refractive_indices": [2.255, 2.548, 2.548], "birefringence": 0.293, "reflectance_below_the_gap": 0.177, "electronic_polarisability_Å3_per_formula_unit": 88.9, "static_permittivity_tensor": [[11.1, 0, 0], [0, 11.1, 0], [0, 0, 9.67]], "electronic_permittivity_tensor": [[6.49, 0, 0], [0, 6.49, 0], [0, 0, 5.09]], "born_charges_e": [{"site": "Cs", "mean": 1.1, "tensor": [[1.13, 0, 0], [0, 1.04, -0.22], [0, -0.1, 1.13]]}, {"site": "K", "mean": 0.91, "tensor": [[0.62, 0, 0], [0, 1.19, 0], [0, 0, 0.93]]}, {"site": "Al", "mean": 1.39, "tensor": [[2.54, 0, 0], [0, 2.54, 0], [0, 0, -0.9]]}, {"site": "Sb1", "mean": -2.74, "tensor": [[-2.87, 0, 0], [0, -2.87, 0], [0, 0, -2.47]]}, {"site": "Sb2", "mean": -2.66, "tensor": [[-2.3, 0, 0], [0, -3.62, 0], [0, 0, -2.06]]}], "infrared_active_frequencies_cm-1": [44, 50, 52, 55, 61, 67, 72, 88, 109, 115, 123, 182, 297], "permittivity_that_each_adds": [0.01, 0.27, 0.25, 1.46, 0.04, 1.07, 0.02, 0.43, 0.27, 0.37, 0.15, 0.02, 0.22], "other_optical_frequencies_cm-1": [30, 31, 32, 36, 38, 40, 42, 44, 45, 45, 46, 51, 51, 52, 52, 53, 54, 57, 59, 63, 63, 63, 64, 67, 69, 71, 78, 85, 106, 107, 109, 112, 112, 114, 120, 130, 131, 134, 134, 182, 302], "highest_polar_longitudinal_frequency_cm-1": 305}, "structure": {"cell": {"a": 10.948, "c": 11.463}, "sites": [["Cs", "12k", 0.2094, 0.4188, 0.5426], ["K", "6h", 0.1193, 0.2386, 0.25], ["Al", "2c", "1/3", "2/3", 0.25], ["Sb", "2a", 0, 0, 0], ["Sb", "6h", 0.4731, 0.9462, 0.25]], "relaxed_in": "r²SCAN+rVV10", "starting_structure": "a measured one from the Crystallography Open Database"}, "ground_state": {"method": "r²SCAN+rVV10", "program": "dft", "energy_above_hull_meV_per_atom": 0, "magnetic_order": "none"}, "notes_on_the_results": {"notes": ["The least direct gap is only 1.12 eV in r²SCAN+rVV10, whose gaps are usually too narrow, so the electronic permittivity and the figures that grow with it may be too large. In our tests r²SCAN's ε∞ was 7% above measurement in GaAs, but 29% in Cu₂O, whose band edge has d states.", "Of the 4.57 that the ions add to the mean permittivity, 1.46 comes from the vibration at 55 cm⁻¹ (kinetic energy 51% Cs and 38% Sb), 1.07 from that at 67 cm⁻¹ (58% Sb and 40% Cs) and 0.43 from that at 88 cm⁻¹ (86% Sb). The lowest vibration that adds 0.1 or more is at 50 cm⁻¹ (70% Cs and 20% Sb), and adds 0.27. The polar vibrations' mean frequency, weighted by what each adds and taken over inverse squares, is 66 cm⁻¹.", "The lowest optical vibration's kinetic energy is 100% Cs, and the highest one's 89% Al and 10% Sb.", "The structure's symmetry forbids piezoelectricity."]}, "run_times": {"this_property": ["r²SCAN+rVV10 finite-difference Γ-point phonons with their ground state (28 atoms, 3×3×3 k-mesh): 3.5 min on 16 vCPUs (AMD EPYC).", "r²SCAN DFPT permittivity and Born charges with their ground state (28 atoms, 3×3×3 k-mesh, further k-points of its own for the field's response): 95 s on 16 vCPUs (AMD EPYC).", "Together these used 81 vCPU-minutes."]}}